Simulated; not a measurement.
{"formula": "Na4AgF5", "space_group": "Immm", "property": "point defect", "of": {"defect": "interstitial H"}, "method": {"name": "DD-RSH-CAM supercell at one k-point, with the atoms held where r²SCAN left them after a search in PBEsol, and corrected for its size", "program": "VASP 6.6.1, with our DFT code for the band gap and the permittivities, and pydefect 0.10.1 for the correction", "known_error": "Hydrogen's levels were 0.13 eV from measured ones on average in eight semiconductors, though in wide gaps it came out deep where a shallow state is also seen."}, "notes": ["Charges from +1 to −1 were calculated, in a supercell of 60 atoms whose images lie 9.8 Å apart. There, at one mean-value k-point, away from Γ, VASP relaxed twelve defect structures with PBEsol, and then, with r²SCAN, the best at each charge that the defect held. A relaxation stops, often at its first step in the second functional, once it is predicted to gain under 4 meV more in the first or 8 meV in the second, and that gain is counted. One that runs out of steps may have up to 50 meV left. The size correction (after Kumagai and Oba) uses a static permittivity of 5.4 to 6.7 by axis.", "Only its likeliest places were calculated, so a lower one may have been missed. Only the nearest neighbours are listed, so longer bonds may be left out.", "In our tests on seven alkali halides, DD-RSH-CAM's gap was within 0.45 eV of the measured one in five, and 0.8 and 1.3 eV too wide in the two fluorides. So this gap may be too wide, and levels may lie nearer one edge or both than is given.", "The remaining notes are on the crystal's structure and ground state.", "r²SCAN puts Cu's and Ag's filled d levels too high, so such a compound's gap is typically 1 to 2 eV too narrow, and can close."], "structure": {"cell": {"a": 3.266, "b": 4.675, "c": 16.746}, "sites": [["Na", "4i", 0, 0, 0.2043], ["Na", "4i", 0, 0, 0.3977], ["Ag", "2a", 0, 0, 0], ["F", "2d", 0.5, 0, 0.5], ["F", "4j", 0.5, 0, 0.1116], ["F", "4j", 0.5, 0, 0.3012]], "relaxed_in": "r²SCAN", "starting_structure": "a calculated one, made by putting other elements into a structure from the Materials Project or the Crystallography Open Database and relaxing it with the learned potential PET-OMat"}, "values": {"host_band_gap_eV": 7.69, "stable_charges": [1, -1], "transition_levels": [{"charges": "+1/-1", "above_valence_band_eV": 5.24, "below_conduction_band_eV": 2.45}]}, "ground_state": {"method": "r²SCAN", "program": "our DFT code", "energy_above_hull_meV_per_atom": 15, "magnetic_order": "none"}, "notes_on_the_results": {"notes": ["VASP then ran DD-RSH-CAM on three of the defect's structures and on the perfect cell, with the atoms held. Those are the states that were stable in r²SCAN or might become so, and the hybrid hasn't tested any other charge. The valence-band top is the perfect cell's highest level, moved by r²SCAN's step from its k-point to the true top, and the gap of 7.7 eV is DD-RSH-CAM's by our DFT code. DD-RSH-CAM's share of exact exchange falls from 100% at short range to 46% at long range, which is the inverse of the crystal's electronic permittivity, and is half way between at 0.3 Å.", "As the Fermi level rises through the gap, the defect's charge goes from +1 to −1. (+1/−1) lies 5.24 eV above the valence-band top and 2.45 eV below the conduction-band bottom. It takes more than one electron at once (negative U), and there the charge 0 lies 0.84 eV higher.", "Counting from the valence-band top, the study from r²SCAN's energies, in HSE06's gap of 3.7 eV, has (+1/−1) at 2.27 eV. That puts (+1/−1) 1.41 eV below HSE06's conduction-band bottom.", "At a charge of +1, it has 2 F at 1.11 to 1.15 Å. At a charge of −1, it has 2 Ag at 1.75 Å and 2 Na at 2.16 Å."]}, "run_times": {"this_property": ["Our DFT code, r²SCAN DFPT permittivity and Born charges with their ground state (10 atoms, 80 k-points, further k-points of its own for the field's response): 8 s on 16 vCPUs (AMD EPYC).", "Our DFT code, RPA@r²SCAN dielectric matrix at one q-point with its ground state (10 atoms, 9 k-points, 1,148 empty bands, 150 eV screening cutoff): 31 s on 16 vCPUs (Intel Xeon).", "Our DFT code, DD-RSH-CAM single point (10 atoms, 100 k-points): 47 s on 16 vCPUs (Intel Xeon).", "Our DFT code, DD-RSH-CAM's screened stand-in single point with band energies (10 atoms, 100 k-points, bands at 1 k-point): 50 s on 16 vCPUs (Intel Xeon).", "Our DFT code, r²SCAN single point (10 atoms, 80 k-points): 6 s on 4 vCPUs (Intel Xeon).", "Our DFT code, HSE06 single point with band energies (10 atoms, 100 k-points, bands at 1 k-point): 17 s on 16 vCPUs (AMD EPYC).", "Our DFT code, r²SCAN single point with band energies (10 atoms, 200 k-points, bands at 4 k-points): 12 s on 4 vCPUs (Intel Xeon).", "Our DFT code, r²SCAN DFPT Γ-point phonons, permittivity and Born charges with their ground state (10 atoms, 80 k-points, further k-points of its own for the field's response): 33 s on 16 vCPUs (Intel Xeon).", "pydefect, finite-size charge corrections, 14 runs: 2 to 3 s each on 4 vCPUs, summing to 36 s.", "Its runs, timed or not, include those on the perfect crystal, and the semilocal search for the defect's structures."]}}